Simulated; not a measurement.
{"property": "capture of carriers at a defect's level", "host": "β-Ga₂O₃", "formula": "Ga2O3", "space_group": "C2/m", "defect": "Ca on a site of Ga next to Cl on a site of O", "symbol": "Ca_Ga–Cl_O", "level": "(+2/+1)", "lies_on": "site 1 of O's 3 kinds (3 Ga at a mean 1.91 Å in the crystal) and site 2 of Ga's 2 kinds (6 O at a mean 2.00 Å in the crystal)", "method": "Every value is calculated by DFT, and not measured, in our plane-wave PAW DFT code. Each is under its method's name: the screened hybrid HSE06; DD-r²SCAN, which is r²SCAN with a share of 1/ε∞ = 0.265 of unscreened exact exchange; the middle-range hybrid HISS; or plain r²SCAN, whose gap is too narrow. The cell has 170 sites, on r²SCAN's lattice, with one mean-value k-point and smooth cutoffs centred on 510 eV (HSE06 and HISS) and 540 eV (DD-r²SCAN and r²SCAN). Each charge's start came from a search of many sites, shapes and spins in r²SCAN and HSE06, on an earlier build. HSE06 relaxed those starts. To find two states that a downhill path joins, one charge's structure is then given the other charge and relaxed. Each method relaxed both states at those spins, and followed each along the line through the minima, with closed shells kept unpolarised. Lower electronic states were searched for at both minima's structures, and not at the other points. The points take a looser SCF tolerance than the default, which moved a test's energy by under 0.2 meV. Where the carrier leaves its orbital on the defect, the difference of the two curves is extended as a straight line. Levels have Kumagai and Oba's correction (Phys. Rev. B 89, 195205), and count from that method's own band edges. The ions beyond the cell are added, as a second vibration that a point charge displaces, to the relaxation energies, Huang–Rhys factors, light, barriers and cross-sections. Cross-sections follow Alkauskas, Yan and Van de Walle (Phys. Rev. B 90, 075202), on each method's anharmonic curves. All take HSE06's electron–phonon coupling with the bands within 26 meV of the edge, uncorrected for the cell's charge, and a point charge's Sommerfeld factor at HSE06's harmonic mean mass. That analysis is by our own code. There is no spin–orbit coupling, dispersion term, vibrational entropy or narrowing of the gap by vibrations.", "lab_check": {"result": "This kind missed most of the marks that were set before it was compared with measurements. Only its levels passed. The figures are HSE06's, mostly for Si, Ge and GaN, and no gate oxide or silicon nitride was checked.", "levels": "Passed in HSE06 and DD-r²SCAN, and missed in the other two. 55 of 57 were found, and missed by 0.13 eV on average (10% of the gap), and by up to 0.67. DD-r²SCAN's missed by 0.13, HISS's by 0.18 and r²SCAN's by 0.28. Differences within a host missed by 0.14 eV, which is 90% of their mean size, though those over 0.2 eV had the right sign in 93% of pairs. The only three in oxides (Ga₂O₃ and ZnO) were all about 0.4 eV too shallow (34 to 71% of their depth). HSE06's gaps of GaN and AlN are 8% too narrow, and the other hybrids' 5 to 16% too wide. Oxides' gaps may be further off.", "relaxation_energies": "Missed. 20 were too large by 0.17 eV on average (53% of the measured mean), as an offset and not a factor, and the other hybrids' were larger still. In GaN about 0.07 eV of that comes from how the measured ones are defined. Changes within a host were good to 28%, and those over 0.1 eV had the right sign in 96% of pairs. Ten phonon energies were 37% too low, largely as they leave out the ions beyond the cell.", "light": "Missed. All 16 energies were too low, by 0.45 eV on average (17%; DD-r²SCAN's missed by 12% and HISS's by 11%) and by up to 1.3 in ZnO, though changes over 0.2 eV within a host all had the right sign. Ten widths in GaN were within 11% on average, but their order was unreliable.", "cross_sections": "Missed badly. 30 of 44 got a value. The 16 that release under three times their relaxation energy were off by a median factor of 10, and by up to 10⁵. The other 14 were off by a median factor of about 6,000, and by up to 10¹⁰ or more, nearly all too low, as were all 7 at attractive centres.", "barriers": "Missed. The cross-sections' own had a value for only 11, which missed by 0.02 eV on average, or as much as their size. Of the 16 classical barriers on the curves, 8 were under 0.1 eV, and the rest were 0.12 to 2.3 eV. So a high barrier or a small cross-section here doesn't show that the real capture is slow."}, "known_error": "A random sample, of 69 levels of 25 defects, was repeated in HSE06 in a cell about twice as large, at one k-point. In gaps over 2 eV the levels moved by 0.3% of the gap on average, the relaxation energies by 1.5% of their mean and the barriers by 5% of theirs. In narrower gaps those were 1.3%, 7% and 27%, the last mostly in a few cases. Cross-sections typically moved under twofold, but at worst by over 10⁵ (in Ge). By the later, fuller set of those repeats, about one in nine distances between the minima, and one in seven Huang–Rhys factors, moved by 10% or more. Searching 26 crossings in all coordinates changed their barriers by about 20% of their mean, and lowered 5 by over 0.1 eV. In a small cell, VASP's HSE06 repeated 172 sums of the two relaxation energies to 0.3% of their mean in the wider gaps, and to 0.5% in the narrower. In one more it ended in another electronic state, and was 55% higher. A barrier that rests on an extended curve is rough. Searching 61 defects again, with three times the random moves, found a lower state at 7 of their 183 stable charges (4%).", "definitions": "Q is the mass-weighted distance along the straight line from the higher charge's minimum (x = 0) to the lower's (x = 1). A charge's relaxation energy is its energy at the other's structure above its own minimum. Its phonon energy is from the cell's curvature along Q about that minimum, and its Huang–Rhys factor counts the phonons in its relaxation. A barrier on the curves is the least classical energy at which the two states meet, with the carrier at its band's edge. Tunnelling or a crossing off the line can make a real activation energy far lower, and a repulsive centre's field adds to it. Marcus's is (released − λ)²/4λ, for the mean relaxation energy λ, where the two are within twofold. A capture is inverted if it releases more than the final charge's relaxation energy. Light's energies are vertical ones, between the level and that band's edge. They're given where they lie in the gap and both charges keep the carrier on the defect, and don't show that it glows. A width is at half height, for a Gaussian. It takes one vibration along the line for all those in the cell, and so is narrower than they would give wherever soft and stiff ones both take part. A cross-section is for direct capture by many phonons alone, into one final structure, and is the coefficient over √(3kT/m), with the density-of-states mass. It leaves out capture through excited or hydrogen-like states, other vibrations, Auger capture and light, so a real one can be far larger. The carrier is taken to be in its band, though many oxides trap holes by themselves. A host's atom between the sites, with an empty site beside it, has sometimes just swung aside by about 1 Å, with its bonds whole. A small v is a vacancy.", "notes_with_values_in_HSE06_unless_they_name_another_method": ["In this host HSE06 traps a hole with no defect, about 0.24 eV from its band's edge. So a defect binds one only by as much as its level is deeper than that.", "Some of these results are doubtful; see the notes after them."], "band_gap_eV": {"HSE06": 4.21, "DD-r²SCAN": 5.54, "HISS": 5.39, "r²SCAN": 3.02}, "level_above_valence_band_eV": {"HSE06": 0.19, "DD-r²SCAN": 0.95, "HISS": 0.78}, "distance_between_the_minima_u½Å": {"HSE06": 3.34, "DD-r²SCAN": 3.27, "HISS": 3.31}, "longest_move_of_an_atom_Å": {"HSE06": 0.21, "DD-r²SCAN": 0.22, "HISS": 0.23}, "part_of_each_relaxation_energy_from_ions_beyond_the_cell_eV": 0.3, "states": [{"charge": 2, "net_spin_μB": 2, "structure_in_HSE06": "One Ca lies on a 6-fold site of Ga, with 5 O at 2.11 to 2.33 Å and 1 Cl at 2.62 Å. One Cl lies 0.64 Å from a 3-fold site of O, with 2 Ga at 2.29 to 2.45 Å, 5 O at 2.53 to 2.92 Å and 1 Ca at 2.62 Å. Those two atoms are 2.62 Å apart.", "relaxation_is_a_rough_one_from_an_extended_curve_in": "HSE06, DD-r²SCAN and HISS", "relaxation_energy_eV": {"HSE06": 1.21, "DD-r²SCAN": 1.37, "HISS": 1.45}, "phonon_energy_meV": {"HSE06": 26, "DD-r²SCAN": 28, "HISS": 29}, "Huang_Rhys_factor": {"HSE06": 39.0, "DD-r²SCAN": 42.0, "HISS": 44.0}}, {"charge": 1, "net_spin_μB": 1, "structure_in_HSE06": "One Ca lies 0.36 Å from a 6-fold site of Ga, with 5 O at 2.11 to 2.36 Å and 1 Cl at 2.55 Å. One Cl lies 0.44 Å from a 3-fold site of O, with 2 Ga at 2.24 to 2.41 Å, 1 Ca at 2.55 Å and 3 O at 2.78 to 2.85 Å. Those two atoms are 2.55 Å apart.", "relaxation_energy_eV": {"HSE06": 1.36, "DD-r²SCAN": 1.54, "HISS": 1.6}, "phonon_energy_meV": {"HSE06": 31, "DD-r²SCAN": 34, "HISS": 34}, "Huang_Rhys_factor": {"HSE06": 38.0, "DD-r²SCAN": 41.0, "HISS": 42.0}}], "electron_capture": {"reaction": "Ca_Ga–Cl_O(+2) + e⁻ → Ca_Ga–Cl_O(+1)", "centre": "attractive", "energy_released_eV": {"HSE06": 4.02, "DD-r²SCAN": 4.59, "HISS": 4.61}, "barrier_rests_on_an_extended_curve_in": "HSE06, DD-r²SCAN and HISS", "Marcus's_barrier_eV": {"HSE06": 1.46, "DD-r²SCAN": 1.69, "HISS": 1.56}, "emitted_light_eV": {"HSE06": 2.66, "DD-r²SCAN": 3.04, "HISS": 3.01}, "its_width_at_0_K_eV": {"DD-r²SCAN": 0.58, "HISS": 0.59}, "no_cross_section": "No usable electron–phonon coupling was obtained."}, "hole_capture": {"reaction": "Ca_Ga–Cl_O(+1) + h⁺ → Ca_Ga–Cl_O(+2)", "centre": "repulsive", "energy_released_eV": {"HSE06": 0.19, "DD-r²SCAN": 0.95, "HISS": 0.78}, "barrier_rests_on_an_extended_curve_in": "HSE06, DD-r²SCAN and HISS", "barrier_on_the_curves_eV": {"DD-r²SCAN": 0.04, "HISS": 0.09}, "Marcus's_barrier_eV": {"HSE06": 0.23, "DD-r²SCAN": 0.04, "HISS": 0.09}, "absorbed_light_that_frees_the_carrier_eV": {"HSE06": 1.54, "DD-r²SCAN": 2.5, "HISS": 2.38}, "no_cross_section": "No usable electron–phonon coupling was obtained."}, "agreement_between_methods": {"the_level_lies": {"in the gap's lower half": "HSE06, DD-r²SCAN and HISS"}, "the_lower_barrier_on_the_curves_is": {"the hole's": "HSE06, DD-r²SCAN and HISS"}, "the_electron's_capture_is": {"inverted": "HSE06, DD-r²SCAN and HISS"}, "the_hole's_capture_is": {"not inverted": "HSE06, DD-r²SCAN and HISS"}, "range_of_λ_among_the_hybrids_as_percent_of_its_mean": 17}, "atoms_in_HSE06": {"orbital_that_takes_the_carrier": "By Löwdin's projections at x = 0.5 and one k-point, which can make like atoms differ, it has 68% on O6 (mostly p), 10% on Cl1 (mostly p) and 6% on O9 (mostly p), and 3% on the half of the atoms that is furthest from the defect.", "bonds_and_near_distances_that_change_most_Å_from_+2_to_+1": ["Ga5–O6 2.115 → 1.917", "O7–Ca1 3.150 → 2.962", "Ga4–O6 2.110 → 1.935", "Ga3–O6 1.956 → 1.841", "Ga4–O8 1.968 → 2.078", "Ga5–O10 1.970 → 2.065"], "columns": "atom | place at x = 0, in Å from the defect's middle | move to x = 1, in Å | moments at x = 0 and 1, in μB | Bader charges likewise", "nearest_atoms": ["Ca1 | -0.49 0.90 0.81 | -0.09 0.03 0.13 | 0.02 0.01 | 1.58 1.57", "Cl1 | 0.49 -0.90 -0.81 | -0.13 0.15 0.08 | 0.11 0.00 | -0.61 -0.67", "O1 | -2.50 0.87 0.16 | -0.02 0.01 -0.04 | 0.01 0.01 | -1.36 -1.36", "O2 | -0.50 2.63 2.17 | 0.00 0.05 0.05 | 0.00 0.00 | -1.36 -1.36", "O3 | -0.49 -0.88 2.17 | 0.00 -0.02 0.03 | 0.00 0.00 | -1.36 -1.36", "O4 | 1.68 0.88 1.43 | -0.03 0.02 0.01 | 0.01 0.01 | -1.36 -1.36", "Ga1 | -0.65 -0.67 -2.78 | 0.01 0.00 0.05 | 0.00 0.00 | 1.94 1.93", "O5 | -0.01 2.64 -0.67 | -0.05 -0.03 0.04 | 0.81 0.81 | -0.80 -0.80", "Ga2 | -0.45 -2.38 0.91 | 0.02 0.02 -0.02 | 0.00 0.00 | 2.02 2.02", "O6 | 2.53 -2.14 -1.64 | -0.02 -0.04 -0.10 | 0.77 0.00 | -0.82 -1.34", "Ga3 | 2.95 -2.19 0.27 | -0.07 -0.01 -0.20 | 0.01 0.00 | 1.98 1.98", "O7 | -2.76 0.88 3.00 | 0.03 0.00 -0.03 | 0.00 0.00 | -1.34 -1.35", "Ga4 | 2.83 -0.55 -2.99 | -0.03 -0.10 0.11 | 0.01 0.00 | 2.05 2.05", "Ga5 | 2.76 -3.77 -2.98 | 0.01 0.08 0.09 | 0.01 0.00 | 2.05 2.05", "O8 | 2.96 0.89 -4.33 | -0.01 -0.02 0.03 | 0.00 0.00 | -1.35 -1.34", "O9 | 4.62 -3.64 -2.51 | 0.06 -0.04 -0.06 | 0.04 0.00 | -1.31 -1.34", "O10 | 2.93 -5.21 -4.31 | 0.01 0.01 0.02 | 0.00 0.00 | -1.34 -1.34"]}, "curves_in_HSE06": {"columns": "x | Q in u½Å | the cell's energy in eV above its own minimum, of Ca_Ga–Cl_O(+2) | of Ca_Ga–Cl_O(+1). Brackets mark a point that the curve leaves out, as one charge's electrons are changing their state there or before it, and a dash one that wasn't obtained.", "points": ["-1.72 | -5.76 | 2.601 | –", "-1.26 | -4.22 | 1.399 | –", "-0.82 | -2.75 | 0.598 | –", "-0.40 | -1.33 | 0.142 | (1.254)", "0.00 | 0.00 | 0.000 | (1.058)", "0.25 | 0.84 | 0.055 | 0.663", "0.50 | 1.67 | 0.215 | 0.304", "0.75 | 2.51 | (0.435) | 0.079", "1.00 | 3.34 | (0.539) | 0.000", "1.34 | 4.47 | (0.693) | 0.154", "1.66 | 5.54 | (1.140) | 0.618", "1.97 | 6.60 | (1.920) | 1.420", "2.29 | 7.65 | – | 2.624"]}, "host_crystal": {"primitive_cell_Å": ["0.0000 3.0398 0.0000", "-1.3888 0.0000 5.6410", "6.1283 -1.5199 0.0022"], "supercell_matrix": [[-2, -2, -1], [-4, 1, 0], [1, -1, -2]], "nearest_image_Å": 12.6, "means_over_directions_in_r²SCAN": {"optical_permittivity": 3.78, "static_permittivity": 11.0, "mean_longitudinal_optical_phonon_meV": 80}, "masses_of_one_band_and_valley_in_HSE06": {"electron": {"density_of_states": 0.27, "harmonic_mean": 0.27}, "hole": {"density_of_states": 3.7, "harmonic_mean": 3.6}}}, "notes_on_the_results": {"notes_with_values_in_HSE06_unless_they_name_another_method": ["This Ca_Ga–Cl_O(+2) lies 0.14 eV above the lowest that was found at that charge, which lies on site 1 of Ga's 2 kinds (4 O at a mean 1.84 Å in the crystal) and site 1 of O's 3 kinds (3 Ga at a mean 1.91 Å in the crystal). The level between the two charges' lowest states, which needs a change of site, is at 0.33 eV from the valence band's edge.", "In HSE06 the carrier changes its orbital on the defect between the minima. The curves keep to one orbital, so barriers beyond that change are less sure.", "In r²SCAN a carrier spread over the cell on relaxing, so there are no values."]}, "run_times": ["HSE06 relaxation and search for lower electronic states in our DFT code, 4 runs (170 atoms): 33 to 43 s each on one H100.", "HSE06 in our DFT code: both charges' relaxations, the points of both curves, and the searches for lower electronic states (170 atoms): 304 s on one H100.", "HSE06 relaxation of the perfect supercell, and band edges in the primitive cell, in our DFT code (170 atoms): 19 s on one H200.", "HSE06 electron–phonon couplings with the band edges in our DFT code (170 atoms): 121 s on one H100.", "DD-r²SCAN in our DFT code: both charges' relaxations, the points of both curves, and the searches for lower electronic states (170 atoms): 377 s on one H100.", "DD-r²SCAN relaxation of the perfect supercell, and band edges in the primitive cell, in our DFT code (170 atoms): 17 s on one H200.", "HISS in our DFT code: both charges' relaxations, the points of both curves, and the searches for lower electronic states (170 atoms): 356 s on one H100.", "HISS relaxation of the perfect supercell, and band edges in the primitive cell, in our DFT code (170 atoms): 51 s on one H200.", "r²SCAN in our DFT code: both charges' relaxations, the points of both curves, and the searches for lower electronic states (170 atoms): 1,397 s on 32 vCPUs (AMD EPYC 9755).", "r²SCAN relaxation of the perfect supercell, and band edges in the primitive cell, in our DFT code (170 atoms): 20 s on 32 vCPUs (AMD EPYC)."]}